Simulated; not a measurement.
{"material": "amorphous SiO₂/largely crystalline HfO₂ with an oxide layer of Mg, at 10.9×10¹⁴ cations/cm²", "family": "thinner and thicker dipole layers between amorphous silica and largely crystalline hafnia", "design": {"dopant": "Mg", "codopant": null, "share": 50, "cations": 12}, "added_cations_1e14_per_cm2": {"Mg": 10.88}, "method": "Learned potentials made this structure. NEP89 quenched the two films, and PET-MAD relaxed them, and then, with every mass set to 25 u, melted the middle of the stack at 5000 K, held it at 3200 K for 4.5 ps, cooled it to 1400 K in 9 ps and then to 100 K, and relaxed it. r²SCAN at 500 eV (PAW, Γ point, dipole correction) then relaxed it for up to 12 steps, towards 0.12 eV/Å. Atoms tagged 0 stayed where the potentials put them, and those tagged 2 moved as one body. The undoped stacks' and crystalline oxides' values were calculated beforehand in the DFT code, with the same PAW files. A threshold shift is the vacuum step of a blank, which is the same stack with a layer of HfO₂, less this stack's. The blank's layer has as many cations as this one. What HSE06 adds to the blank is taken from a blank with eight. No cell was tested for whether bonds still join the silica to the hafnia.", "check_against_measurements": "At this dose the method failed its check. With La, Al and Y, mean shifts from the blank were 0.37 V off, where predicting no shift gives 0.29, though the three came out in the measured order. From the stack with no layer, which wasn't the check's zero, they were 0.20 V off. The measured values were interpolated or scaled from other doses, and the other elements and quantities are unchecked at this one. Measured with Mg alone, in other stacks: −0.2 V (Ritzenthaler et al., ICICDT 2015) and −0.5 V (Sato et al., VLSI Symposium 2008), both at unknown doses.", "limits": "There is no silicon channel, gate metal or fixed charge, and the layer was put at the interface by hand. The potentials have no explicit long-range electrostatics. PET-MAD's energies favour large dipoles more than r²SCAN's do, so it probably exaggerates differences between layers. The slab's free faces can set its gap. The melt's height is fixed by an assumed volume for each oxide, which the added thickness mostly repeats.", "note": "This is one small glass. Its step scatters from glass to glass by 0.6 to 1.2 V, depending on the layer, so only the mean of many is a prediction. A state's shares are as the DFT code divides it among the atoms, and another division would give other shares.", "zero_of_the_shifts": "The blank only adds HfO₂ to HfO₂, which should shift nothing, yet its vacuum step lies 0.41 ± 0.05 V from that of the stack with no layer, for an unknown cause. So the zero of these shifts is unsure by about that much, and those from the blank were mostly more negative than the measured ones.", "threshold_shift_of_all_cells_V": {"mean": -0.498, "standard_error": 0.091, "cells": 128, "mean_from_the_stack_with_no_layer": -0.088}, "r2SCAN": {"vacuum_step_hafnia_less_silica_eV": -1.508, "slab_gap_eV": 3.211, "highest_filled_state_shares": {"Si": 0.04, "O": 0.94, "Hf": 0.0, "Mg": 0.02}, "lowest_empty_state_shares": {"Si": 0.0, "O": 0.39, "Hf": 0.61, "Mg": 0.0}, "threshold_shift_V": -0.116, "largest_force_left_eV_per_angstrom": 0.758, "dopants": {"Mg": {"effective_coordination_number": 4.33, "oxygen_bond_angstrom": 2.035, "share_of_its_oxygens_on_Si": 0.5, "share_of_its_oxygens_on_Hf": 0.56}}, "Si_O_Si_bridges": 39, "oxygens_on_one_Si": 18, "O_O_bonds": 0}, "structure_from_the_learned_potentials": {"cell_angstrom": [10.5, 10.5, 29.0], "elements": "Si Si O O O O Si Si O Si Si Si O O Si O O O O O Si Si Si O Si Si O O Si Si O Si O O O O O Si Si O O O O O O O O O O O Si O Si O O O Si O O O Si O O O O O O O O Si Si O O O O O Hf Hf Hf O O O Hf O O O O O Hf O Hf O Hf O O O O Hf O O Hf O Hf Hf Hf O O Hf Hf O Hf O O O O O Hf O O O O O Hf Hf Hf O Hf O Hf O O O O O O Hf O O O O O Hf O Hf O Mg Mg O O Mg Mg Mg O O O O O Mg Mg O Mg Mg O O O Mg Mg Mg", "tags": "111011101000100000101010100111110001000011100110010010100101111001100101112111111212122221212121122212221112112222121112212121122211112222221121111111111111111111111111", "positions_angstrom": [[1.37, 5.804, 15.0], [8.098, 1.023, 9.397], [5.139, 3.6, 10.321], [2.651, 1.291, 7.402], [0.322, 9.715, 15.888], [8.056, 9.694, 12.464], [4.147, 0.773, 16.308], [8.625, 1.405, 6.293], [5.321, 6.673, 10.378], [2.862, 2.906, 7.333], [1.826, 6.92, 8.686], [10.411, 3.842, 6.243], [1.834, 5.314, 13.472], [6.499, 3.457, 7.566], [7.624, 4.631, 7.61], [4.256, 3.054, 6.412], [7.015, 5.874, 6.787], [8.949, 10.359, 5.87], [3.428, 8.444, 11.098], [7.37, 8.236, 5.745], [9.054, 0.432, 12.148], [3.783, 0.12, 7.44], [2.3, 4.241, 9.998], [3.461, 9.398, 6.409], [7.328, 8.297, 12.024], [7.291, 8.768, 8.951], [8.755, 1.414, 7.936], [6.905, 3.702, 12.063], [8.275, 3.39, 12.913], [5.998, 2.584, 11.146], [9.523, 3.946, 12.036], [3.36, 4.985, 12.921], [2.096, 7.242, 5.54], [6.136, 8.044, 8.061], [7.091, 1.838, 5.807], [2.566, 10.058, 13.346], [9.135, 4.276, 7.156], [0.604, 6.722, 6.027], [6.324, 7.329, 6.597], [3.176, 3.6, 8.792], [5.393, 0.61, 17.473], [2.735, 5.932, 15.976], [7.29, 2.201, 10.119], [7.843, 4.937, 9.174], [9.776, 2.42, 5.661], [7.612, 8.123, 10.404], [1.563, 8.408, 9.309], [1.421, 3.504, 6.826], [3.222, 7.095, 7.863], [5.273, 1.479, 12.049], [3.409, 7.758, 6.384], [8.639, 8.682, 7.992], [4.621, 7.444, 11.528], [4.869, 7.239, 5.876], [0.402, 4.67, 15.498], [10.0, 7.893, 5.762], [8.78, 8.806, 6.343], [1.962, 0.079, 10.816], [7.026, 10.352, 9.199], [2.055, 5.839, 9.817], [1.62, 0.434, 12.387], [4.129, 6.378, 12.681], [0.822, 3.618, 10.171], [5.224, 0.85, 7.216], [3.758, 9.966, 8.901], [1.93, 1.982, 12.75], [2.889, 4.2, 11.541], [0.204, 5.249, 5.406], [0.657, 6.54, 7.644], [2.686, 9.381, 10.007], [5.748, 2.313, 6.694], [9.222, 0.647, 10.52], [0.562, 1.27, 17.7], [0.898, 4.286, 18.084], [7.916, 2.493, 23.588], [8.497, 2.314, 16.316], [4.498, 7.197, 16.161], [4.892, 4.229, 19.388], [4.802, 7.739, 19.43], [3.625, 9.556, 19.536], [8.922, 6.049, 19.767], [2.666, 5.998, 23.582], [10.103, 7.636, 19.504], [10.358, 2.496, 23.531], [8.245, 9.489, 16.076], [7.918, 5.992, 23.583], [2.66, 9.497, 23.586], [10.312, 7.748, 21.574], [9.063, 7.745, 23.161], [4.059, 8.444, 14.822], [6.476, 9.493, 22.061], [0.997, 2.46, 19.941], [9.064, 0.742, 23.163], [5.913, 7.737, 17.673], [7.589, 4.239, 21.771], [6.232, 9.494, 19.829], [0.612, 9.554, 19.724], [3.81, 0.744, 23.161], [5.062, 0.743, 21.576], [7.591, 0.74, 21.775], [2.137, 2.669, 18.074], [5.063, 7.742, 21.574], [3.81, 7.746, 23.158], [3.812, 4.245, 23.162], [10.15, 0.956, 19.503], [8.907, 2.592, 19.675], [0.772, 7.327, 14.97], [1.227, 5.998, 22.055], [9.42, 0.549, 16.41], [6.155, 5.93, 19.764], [6.476, 5.992, 22.06], [7.59, 7.744, 21.773], [5.062, 4.243, 21.578], [10.314, 0.744, 21.575], [0.97, 6.046, 19.938], [10.359, 5.997, 23.528], [2.211, 5.954, 18.261], [3.441, 2.261, 16.496], [3.626, 2.268, 19.373], [2.34, 7.748, 21.767], [2.341, 0.747, 21.769], [8.511, 4.379, 17.936], [6.475, 2.49, 22.061], [7.514, 2.634, 18.108], [1.224, 9.497, 22.056], [3.649, 5.993, 19.733], [4.853, 0.621, 19.499], [10.354, 9.497, 23.53], [1.227, 2.496, 22.058], [2.665, 2.497, 23.587], [0.697, 7.488, 17.771], [8.467, 6.387, 16.033], [8.513, 0.49, 18.272], [6.202, 2.426, 19.869], [5.101, 9.493, 23.528], [9.063, 4.241, 23.158], [5.107, 2.493, 23.535], [5.109, 5.997, 23.534], [7.912, 9.493, 23.594], [2.341, 4.246, 21.771], [5.581, 5.732, 15.507], [9.934, 4.358, 19.492], [10.313, 4.242, 21.572], [9.682, 7.943, 16.263], [8.1, 4.161, 14.293], [4.506, 4.064, 16.008], [0.938, 3.603, 12.28], [2.988, 10.192, 16.664], [5.666, 8.569, 12.249], [9.095, 4.334, 15.969], [9.41, 4.097, 10.093], [4.572, 9.786, 13.487], [8.692, 8.104, 18.197], [0.043, 0.111, 12.69], [4.669, 0.798, 14.78], [3.341, 7.637, 17.874], [3.433, 4.364, 17.887], [7.265, 5.952, 14.456], [6.298, 5.1, 10.382], [8.5, 1.741, 12.967], [2.136, 9.286, 18.189], [2.056, 9.153, 15.024], [7.661, 7.02, 12.886], [5.906, 3.785, 17.67], [4.046, 3.937, 13.93], [3.909, 2.064, 13.36], [7.545, 6.242, 18.153], [7.17, 9.382, 17.88]]}, "structure_after_r2SCAN": {"cell_angstrom": [10.5, 10.5, 29.0], "elements": "Si Si O O O O Si Si O Si Si Si O O Si O O O O O Si Si Si O Si Si O O Si Si O Si O O O O O Si Si O O O O O O O O O O O Si O Si O O O Si O O O Si O O O O O O O O Si Si O O O O O Hf Hf Hf O O O Hf O O O O O Hf O Hf O Hf O O O O Hf O O Hf O Hf Hf Hf O O Hf Hf O Hf O O O O O Hf O O O O O Hf Hf Hf O Hf O Hf O O O O O O Hf O O O O O Hf O Hf O Mg Mg O O Mg Mg Mg O O O O O Mg Mg O Mg Mg O O O Mg Mg Mg", "tags": "111011101000100000101010100111110001000011100110010010100101111001100101112111111212122221212121122212221112112222121112212121122211112222221121111111111111111111111111", "positions_angstrom": [[1.372, 5.813, 14.561], [8.189, 0.948, 9.4], [5.255, 3.269, 10.026], [2.651, 1.291, 7.402], [0.707, 9.566, 15.914], [8.183, 9.585, 12.426], [4.521, 0.877, 16.009], [8.625, 1.405, 6.293], [5.241, 6.61, 10.233], [2.862, 2.906, 7.333], [1.826, 6.92, 8.686], [10.411, 3.842, 6.243], [1.941, 5.422, 13.066], [6.499, 3.457, 7.566], [7.624, 4.631, 7.61], [4.256, 3.054, 6.412], [7.015, 5.874, 6.787], [8.949, 10.359, 5.87], [3.502, 8.52, 11.136], [7.37, 8.236, 5.745], [9.133, 0.349, 12.113], [3.783, 0.12, 7.44], [2.299, 4.241, 10.007], [3.461, 9.398, 6.409], [7.446, 8.209, 11.945], [7.291, 8.768, 8.951], [8.755, 1.414, 7.936], [6.668, 3.44, 12.14], [8.117, 3.251, 12.871], [6.016, 2.369, 11.034], [9.313, 3.907, 12.003], [3.488, 4.979, 12.722], [2.096, 7.242, 5.54], [6.136, 8.044, 8.061], [7.091, 1.838, 5.807], [2.792, 10.492, 13.217], [9.135, 4.276, 7.156], [0.604, 6.722, 6.027], [6.324, 7.329, 6.597], [3.176, 3.6, 8.792], [5.782, 0.761, 17.16], [2.652, 6.045, 15.594], [7.485, 2.126, 10.219], [7.843, 4.937, 9.174], [9.776, 2.42, 5.661], [7.696, 8.056, 10.336], [1.582, 8.397, 9.346], [1.421, 3.504, 6.826], [3.222, 7.095, 7.863], [5.2, 1.221, 11.832], [3.409, 7.758, 6.384], [8.639, 8.682, 7.992], [4.69, 7.436, 11.434], [4.869, 7.239, 5.876], [0.453, 4.537, 14.789], [10.0, 7.893, 5.762], [8.78, 8.806, 6.343], [1.939, 0.118, 10.745], [7.026, 10.352, 9.199], [2.059, 5.844, 9.816], [1.634, 0.626, 12.269], [4.298, 6.367, 12.615], [0.812, 3.7, 10.287], [5.224, 0.85, 7.216], [3.758, 9.966, 8.901], [1.816, 2.19, 12.592], [3.221, 4.184, 11.342], [0.204, 5.249, 5.406], [0.657, 6.54, 7.644], [2.7, 9.39, 10.009], [5.748, 2.313, 6.694], [9.329, 0.491, 10.481], [0.867, 1.242, 17.352], [1.016, 4.261, 17.6], [8.092, 2.504, 23.19], [8.816, 2.252, 16.037], [4.49, 7.324, 15.788], [5.075, 4.3, 18.99], [4.863, 7.841, 19.03], [3.756, 9.64, 19.157], [9.085, 6.008, 19.423], [2.842, 6.008, 23.183], [10.204, 7.611, 19.107], [10.533, 2.506, 23.132], [8.514, 9.487, 15.632], [8.094, 6.002, 23.185], [2.835, 9.507, 23.187], [10.487, 7.759, 21.176], [9.238, 7.755, 22.762], [4.17, 8.577, 14.415], [6.651, 9.503, 21.662], [1.186, 2.508, 19.548], [9.239, 0.752, 22.764], [5.887, 7.922, 17.262], [7.764, 4.25, 21.373], [6.374, 9.531, 19.456], [0.778, 9.527, 19.313], [3.985, 0.755, 22.762], [5.238, 0.754, 21.178], [7.767, 0.751, 21.376], [2.34, 2.705, 17.696], [5.238, 7.753, 21.176], [3.986, 7.756, 22.759], [3.988, 4.256, 22.764], [10.366, 0.954, 19.114], [9.097, 2.541, 19.294], [0.575, 7.212, 14.476], [1.402, 6.008, 21.656], [9.71, 0.485, 16.053], [6.337, 5.94, 19.356], [6.652, 6.002, 21.661], [7.766, 7.755, 21.374], [5.238, 4.254, 21.179], [10.489, 0.755, 21.177], [1.136, 6.021, 19.558], [10.534, 6.007, 23.13], [2.307, 5.977, 17.858], [3.69, 2.295, 16.165], [3.813, 2.316, 18.998], [2.516, 7.759, 21.368], [2.517, 0.758, 21.371], [8.654, 4.323, 17.612], [6.651, 2.501, 21.662], [7.685, 2.561, 17.748], [1.399, 9.508, 21.657], [3.821, 6.055, 19.297], [5.031, 0.674, 19.141], [10.53, 9.508, 23.132], [1.402, 2.507, 21.659], [2.84, 2.507, 23.188], [0.64, 7.222, 17.356], [8.552, 6.287, 15.823], [8.777, 0.412, 17.891], [6.395, 2.435, 19.506], [5.276, 9.503, 23.13], [9.239, 4.252, 22.76], [5.282, 2.503, 23.136], [5.284, 6.007, 23.136], [8.087, 9.504, 23.195], [2.516, 4.257, 21.373], [5.586, 5.824, 15.284], [10.108, 4.329, 19.098], [10.488, 4.253, 21.174], [9.766, 7.858, 15.894], [7.954, 4.029, 14.254], [4.733, 4.07, 15.726], [0.706, 3.792, 12.516], [3.397, 10.283, 16.404], [5.805, 8.523, 12.072], [9.266, 4.267, 15.673], [9.376, 4.066, 10.096], [4.813, 10.004, 13.065], [8.739, 8.097, 17.88], [0.128, 0.114, 12.728], [5.043, 0.89, 14.506], [3.301, 7.735, 17.494], [3.588, 4.425, 17.48], [7.289, 5.874, 14.318], [6.077, 4.955, 10.071], [8.509, 1.624, 12.928], [2.215, 9.481, 17.751], [2.38, 9.456, 14.802], [7.772, 6.944, 12.812], [6.088, 3.765, 17.303], [4.063, 3.924, 13.782], [3.866, 2.059, 13.185], [7.732, 6.181, 17.825], [7.307, 9.417, 17.516]]}, "run_times": ["melt and quench of 2 cells with the learned potential PET-MAD, 64 runs (168 atoms): 2,048 to 5,435 s each on 4 vCPUs (AMD EPYC, Intel Xeon).", "r²SCAN relaxation, 128 runs (168 atoms): 111 to 1,016 s each on 16 vCPUs (AMD EPYC, Intel Xeon).", "HSE06 single point, 4 runs (168 atoms): 385 to 671 s each on 16 vCPUs (AMD EPYC, Intel Xeon)."]}